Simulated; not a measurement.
{"material": "amorphous Al₂Ti₂O₇ on InAs", "family": "amorphous insulators on silicon, germanium and other cubic channels", "design": {"channel": "InAs", "host": "Ti", "guest": "Al", "share": 0.5, "nitrogen": 0}, "what": "one periodic stack of amorphous Al₂Ti₂O₇ and InAs(001), with two interfaces", "formula": "Al30In48Ti30As40O117", "method": "A stack is periodic, with two abrupt interfaces on InAs(001), and has no native oxide, interlayer, hydrogen or fixed charge. Both of the channel's faces end in In. The insulator has just enough extra anions to take the electrons of the faces' cut bonds. The insulator was melted and quenched between the faces by the learned potential PET-MAD, with every mass set to 25 u, under restraints that keep the channel whole, its back bonds free of anions, the anions apart and the film unpolarised. Then r²SCAN relaxed it for up to about eight steps at one k-point, with the channel's inner planes held, and lined up the two sides by the potentials at their atoms. The insulator's edges are medians over 6 cells of the glass alone, which PET-MAD quenched and r²SCAN relaxed. They are from PBE0 with 1/ε∞ of exact exchange, in one snapshot of PET-MAD's zero-point and 300 K vibrations. The channel's edges are HSE06's at r²SCAN's lattice, with the valence edge raised as spin–orbit coupling raises r²SCAN's. The code is our DFT code, but for the channel's lattice and spin–orbit shift and the glass's ε∞, which are VASP's.", "check_against_measurements": {"summary": "This method failed its check, against internal photoemission from one group on 12 channels and photoemission from seven groups on silicon. Between channels, a change in the insulator's conduction edge over the channel's valence edge was 0.68 eV off (root mean square), where 0.5 was allowed and predicting no change gives 0.70. A change of insulator was 0.69 eV off for electrons, against 0.64, and 0.87 for holes, against 0.92. Without silica, both were about twice as far off as predicting no change. Against internal photoemission, the conduction edges of insulators other than silica lay 0.5 eV too low on silicon, on average, and 0.5 eV too high on germanium. Barriers for holes were 0.7 eV too high on average, and Al₂O₃'s and HfO₂'s on silicon 0.9 to 2.3 eV too high. Nine of the alloy channels weren't compared, SiGe among them. The channel's gap, which the barrier for electrons subtracts, is unchecked, as are the density, the permittivity and the bonds.", "properties": {}}, "caveats": ["The potential feels no long-range field, and it sets where the ions near the interface end up, and so the interface's dipole. Melting eight pairs again in r²SCAN moved their mean barriers by up to 0.7 eV, and the standard errors leave that out.", "A stack has a gap if r²SCAN gives it over 0.3 eV at its one k-point. The others are averaged in, and the mean is unsound if they are the majority.", "By our own rule, a cell is partly crystallised if its cations' strongest Bragg peak is over half a perfect crystal's. Glassy ones have 0.15 to 0.4 of it, and some lie between.", "The hybrid's gaps of these glasses can miss those of real films by about 2 eV either way. Silica's is 9.9 eV against a measured 8.9 (Afanas'ev and Stesmans, 2000)."], "against_photoemission": "This very pair wasn't compared. In the check's Al₂O₃ on InAs, the insulator's conduction edge over the channel's valence edge is 0.26 eV above one group's measured value, and the barrier for holes is 0.80 eV above what follows from that group's gap of the insulator. This design may miss by another amount.", "this_stack": {"electron_barrier_ev": 1.919, "hole_barrier_ev": 3.415, "r2scan_gap_at_one_k_point_ev": 1.037}, "mean_of_all_stacks": {"electron_barrier_ev": 2.378, "hole_barrier_ev": 2.954, "percent_with_a_gap": 100.0}, "partly_crystallised": false, "strongest_bragg_peak_of_the_cations": 0.129, "mean_atom_of_the_channel_faces": {"bonds_to_insulator_anions": 2.625, "bonds_to_insulator_cations": 0.5, "bonds_along_the_face": 0.0, "share_with_under_four_bonds": 0.0}, "largest_force_left_ev_angstrom": 0.093, "quench_ps": 14.4, "structure_from_learned_potential": {"lattice_angstrom": [[12.219, 0.0, 0.0], [0.0, 12.219, 0.0], [0.0, 0.0, 31.302]], "sites_fractional": [["In", 0.9866, 0.0172, 0.4877], ["In", 0.2178, 0.2185, 0.4892], ["In", 0.9964, 0.5308, 0.4743], ["In", 0.2376, 0.7668, 0.4926], ["In", 0.4811, 0.9981, 0.4782], ["In", 0.7256, 0.2585, 0.4859], ["In", 0.4859, 0.5582, 0.5161], ["In", 0.7397, 0.7246, 0.482], ["As", 0.117, 0.3727, 0.4424], ["As", 0.3566, 0.1261, 0.434], ["As", 0.1126, 0.8838, 0.4413], ["As", 0.3699, 0.6318, 0.4496], ["As", 0.6034, 0.3968, 0.4436], ["As", 0.8624, 0.1355, 0.4393], ["As", 0.6188, 0.8689, 0.4397], ["As", 0.8617, 0.63, 0.425], ["In", 0.9985, 0.251, 0.39], ["In", 0.2423, 0.9931, 0.3886], ["In", 0.0028, 0.7563, 0.3884], ["In", 0.2515, 0.4957, 0.3942], ["In", 0.5019, 0.2556, 0.3931], ["In", 0.746, 0.9969, 0.3908], ["In", 0.4944, 0.744, 0.3915], ["In", 0.7362, 0.4856, 0.3886], ["As", 0.125, 0.125, 0.3416], ["As", 0.375, 0.375, 0.3416], ["As", 0.125, 0.625, 0.3416], ["As", 0.375, 0.875, 0.3416], ["As", 0.625, 0.125, 0.3416], ["As", 0.875, 0.375, 0.3416], ["As", 0.625, 0.625, 0.3416], ["As", 0.875, 0.875, 0.3416], ["In", 0.0, 0.0, 0.2928], ["In", 0.25, 0.25, 0.2928], ["In", 0.0, 0.5, 0.2928], ["In", 0.25, 0.75, 0.2928], ["In", 0.5, 0.0, 0.2928], ["In", 0.75, 0.25, 0.2928], ["In", 0.5, 0.5, 0.2928], ["In", 0.75, 0.75, 0.2928], ["As", 0.125, 0.375, 0.244], ["As", 0.375, 0.125, 0.244], ["As", 0.125, 0.875, 0.244], ["As", 0.375, 0.625, 0.244], ["As", 0.625, 0.375, 0.244], ["As", 0.875, 0.125, 0.244], ["As", 0.625, 0.875, 0.244], ["As", 0.875, 0.625, 0.244], ["In", 0.0, 0.25, 0.1952], ["In", 0.25, 0.0, 0.1952], ["In", 0.0, 0.75, 0.1952], ["In", 0.25, 0.5, 0.1952], ["In", 0.5, 0.25, 0.1952], ["In", 0.75, 0.0, 0.1952], ["In", 0.5, 0.75, 0.1952], ["In", 0.75, 0.5, 0.1952], ["As", 0.125, 0.125, 0.1464], ["As", 0.375, 0.375, 0.1464], ["As", 0.125, 0.625, 0.1464], ["As", 0.375, 0.875, 0.1464], ["As", 0.625, 0.125, 0.1464], ["As", 0.875, 0.375, 0.1464], ["As", 0.625, 0.625, 0.1464], ["As", 0.875, 0.875, 0.1464], ["In", 0.9991, 0.0052, 0.0964], ["In", 0.2432, 0.2581, 0.0967], ["In", 0.0032, 0.4987, 0.0997], ["In", 0.2467, 0.7558, 0.1], ["In", 0.5018, 0.0038, 0.0953], ["In", 0.7479, 0.2511, 0.0944], ["In", 0.5059, 0.494, 0.0969], ["In", 0.7441, 0.7551, 0.0975], ["As", 0.1443, 0.408, 0.0478], ["As", 0.3638, 0.1281, 0.0489], ["As", 0.1261, 0.8779, 0.0493], ["As", 0.3885, 0.6424, 0.0573], ["As", 0.6173, 0.3679, 0.0428], ["As", 0.8891, 0.1411, 0.043], ["As", 0.6294, 0.8814, 0.0445], ["As", 0.8704, 0.6188, 0.0555], ["In", 0.0056, 0.3034, 0.0006], ["In", 0.2391, 0.0063, 0.9975], ["In", 0.9978, 0.7398, 0.0088], ["In", 0.2622, 0.5708, 0.9961], ["In", 0.4524, 0.2632, 0.9929], ["In", 0.7861, 0.9849, 0.0002], ["In", 0.4721, 0.7735, 0.9979], ["In", 0.7499, 0.5036, 0.0001], ["O", 0.263, 0.5818, 0.6279], ["O", 0.5667, 0.9241, 0.6428], ["Al", 0.0496, 0.867, 0.7761], ["O", 0.5664, 0.7892, 0.8256], ["O", 0.9523, 0.1289, 0.8495], ["O", 0.9213, 0.7602, 0.6681], ["O", 0.8652, 0.6653, 0.8317], ["O", 0.7355, 0.0004, 0.8518], ["O", 0.9631, 0.9725, 0.5527], ["O", 0.5038, 0.415, 0.7285], ["O", 0.7221, 0.3016, 0.6411], ["O", 0.0936, 0.1335, 0.5247], ["O", 0.7492, 0.808, 0.9084], ["Al", 0.7358, 0.9645, 0.735], ["Ti", 0.5677, 0.5448, 0.7153], ["O", 0.1978, 0.745, 0.8923], ["O", 0.7668, 0.2702, 0.9162], ["O", 0.3086, 0.2138, 0.6741], ["O", 0.9207, 0.3455, 0.6028], ["O", 0.9885, 0.1406, 0.6946], ["O", 0.1678, 0.1289, 0.8872], ["Al", 0.4718, 0.0072, 0.9363], ["O", 0.1984, 0.0395, 0.7148], ["Ti", 0.4777, 0.8921, 0.8437], ["Ti", 0.5072, 0.1384, 0.7372], ["O", 0.9216, 0.906, 0.8749], ["O", 0.3991, 0.9191, 0.9701], ["O", 0.1907, 0.8482, 0.7629], ["Al", 0.3374, 0.702, 0.5967], ["O", 0.2094, 0.9369, 0.9366], ["O", 0.0756, 0.5382, 0.5831], ["Ti", 0.2383, 0.7977, 0.8329], ["Al", 0.0892, 0.6704, 0.5584], ["O", 0.2754, 0.375, 0.5846], ["O", 0.4899, 0.428, 0.5588], ["Ti", 0.1147, 0.094, 0.83], ["Al", 0.9579, 0.4848, 0.6095], ["O", 0.3854, 0.0776, 0.8983], ["Ti", 0.0612, 0.0088, 0.6913], ["O", 0.7568, 0.8201, 0.733], ["Al", 0.9576, 0.7705, 0.8492], ["O", 0.8063, 0.5099, 0.8962], ["Al", 0.8493, 0.3857, 0.9187], ["O", 0.5861, 0.16, 0.8739], ["Ti", 0.8956, 0.2665, 0.8332], ["Ti", 0.3514, 0.9708, 0.5635], ["O", 0.6415, 0.6062, 0.8595], ["O", 0.0799, 0.6576, 0.5035], ["O", 0.9292, 0.6584, 0.7456], ["Al", 0.6919, 0.9362, 0.8996], ["Al", 0.1556, 0.4094, 0.6947], ["O", 0.6122, 0.0359, 0.7456], ["O", 0.2953, 0.4275, 0.6873], ["O", 0.1984, 0.9727, 0.8403], ["O", 0.9225, 0.151, 0.6091], ["O", 0.5837, 0.4224, 0.8055], ["O", 0.7937, 0.0319, 0.7792], ["Ti", 0.0784, 0.0546, 0.5771], ["O", 0.0253, 0.003, 0.7972], ["Ti", 0.424, 0.8914, 0.6492], ["O", 0.0886, 0.5226, 0.7141], ["O", 0.7075, 0.6233, 0.7799], ["Ti", 0.7523, 0.5821, 0.6408], ["O", 0.7676, 0.9704, 0.681], ["Al", 0.3198, 0.4133, 0.8551], ["O", 0.3688, 0.879, 0.8008], ["O", 0.866, 0.4875, 0.5129], ["O", 0.7633, 0.1475, 0.5437], ["O", 0.9528, 0.3499, 0.8788], ["Ti", 0.8853, 0.9945, 0.8274], ["O", 0.7694, 0.6521, 0.9672], ["O", 0.1936, 0.974, 0.5713], ["O", 0.3492, 0.8685, 0.8799], ["O", 0.3751, 0.0734, 0.7506], ["Ti", 0.3128, 0.9267, 0.7493], ["O", 0.3545, 0.3091, 0.5058], ["O", 0.3271, 0.1559, 0.5734], ["Al", 0.5863, 0.6546, 0.8095], ["O", 0.5888, 0.1493, 0.4956], ["O", 0.3483, 0.4614, 0.8007], ["O", 0.7359, 0.3082, 0.7362], ["O", 0.8294, 0.811, 0.5223], ["O", 0.5374, 0.3072, 0.9266], ["Al", 0.7944, 0.8229, 0.6699], ["O", 0.5675, 0.2202, 0.7837], ["Al", 0.4457, 0.2156, 0.8915], ["Al", 0.8851, 0.8545, 0.5684], ["O", 0.8452, 0.5651, 0.589], ["Ti", 0.6018, 0.1205, 0.552], ["Ti", 0.2527, 0.1753, 0.736], ["O", 0.879, 0.4037, 0.9728], ["O", 0.5305, 0.1957, 0.6846], ["O", 0.5506, 0.931, 0.8996], ["O", 0.3429, 0.2614, 0.9331], ["Al", 0.2578, 0.6602, 0.6767], ["Ti", 0.1967, 0.2326, 0.9297], ["O", 0.1302, 0.1578, 0.6233], ["Ti", 0.9981, 0.6257, 0.6957], ["O", 0.3449, 0.0119, 0.6333], ["O", 0.7325, 0.0374, 0.9376], ["O", 0.2913, 0.6266, 0.7274], ["Al", 0.0359, 0.803, 0.6394], ["O", 0.4921, 0.3681, 0.6394], ["O", 0.8073, 0.4116, 0.8157], ["Ti", 0.7979, 0.236, 0.5896], ["O", 0.4478, 0.6201, 0.5801], ["Ti", 0.6959, 0.3295, 0.7891], ["O", 0.1655, 0.156, 0.9765], ["O", 0.1181, 0.7107, 0.6693], ["O", 0.0553, 0.9456, 0.638], ["Ti", 0.4052, 0.3366, 0.6868], ["O", 0.793, 0.8846, 0.6113], ["Al", 0.2892, 0.8126, 0.9286], ["O", 0.5587, 0.7309, 0.9444], ["Al", 0.5864, 0.2441, 0.6346], ["Al", 0.5084, 0.5058, 0.6101], ["Al", 0.1924, 0.4698, 0.6076], ["O", 0.0946, 0.3429, 0.9427], ["O", 0.4965, 0.6163, 0.7672], ["O", 0.5294, 0.2265, 0.5814], ["O", 0.4098, 0.295, 0.8446], ["Al", 0.3506, 0.5984, 0.7746], ["O", 0.4012, 0.8837, 0.7085], ["O", 0.1007, 0.3912, 0.6418], ["O", 0.6125, 0.5177, 0.9461], ["O", 0.6585, 0.5948, 0.5164], ["O", 0.3807, 0.2687, 0.7464], ["O", 0.9725, 0.7275, 0.9049], ["O", 0.9632, 0.2681, 0.7835], ["O", 0.5064, 0.0073, 0.5492], ["O", 0.0026, 0.7661, 0.5859], ["O", 0.5283, 0.0179, 0.8197], ["O", 0.6767, 0.1175, 0.6138], ["O", 0.109, 0.6442, 0.9711], ["O", 0.3359, 0.9176, 0.5089], ["Ti", 0.4574, 0.3533, 0.7904], ["Al", 0.0835, 0.4084, 0.8918], ["Al", 0.2586, 0.0064, 0.8903], ["O", 0.0056, 0.9076, 0.7236], ["Al", 0.7781, 0.3634, 0.6878], ["O", 0.9054, 0.8697, 0.9758], ["O", 0.9123, 0.5386, 0.6601], ["Al", 0.0972, 0.659, 0.9145], ["O", 0.1905, 0.1666, 0.7895], ["O", 0.3022, 0.6764, 0.8175], ["Ti", 0.753, 0.4995, 0.5473], ["O", 0.7539, 0.2138, 0.8225], ["O", 0.3957, 0.8446, 0.587], ["O", 0.0826, 0.7791, 0.8222], ["O", 0.34, 0.7566, 0.6503], ["O", 0.9203, 0.327, 0.6892], ["O", 0.3959, 0.4466, 0.9808], ["O", 0.227, 0.7167, 0.5591], ["Ti", 0.0031, 0.2468, 0.6399], ["Ti", 0.6708, 0.6599, 0.9254], ["O", 0.5068, 0.5699, 0.667], ["O", 0.9013, 0.8442, 0.7986], ["O", 0.5397, 0.1192, 0.9611], ["O", 0.653, 0.5235, 0.6038], ["O", 0.398, 0.4926, 0.8899], ["Al", 0.6948, 0.9826, 0.6321], ["Al", 0.2791, 0.141, 0.6264], ["Ti", 0.3895, 0.3067, 0.5596], ["Ti", 0.6541, 0.0855, 0.8117], ["Ti", 0.4833, 0.4524, 0.9337], ["Al", 0.886, 0.8297, 0.9234], ["O", 0.7081, 0.71, 0.6579], ["O", 0.1997, 0.3491, 0.8703], ["O", 0.3295, 0.7105, 0.9642], ["O", 0.7118, 0.4957, 0.691], ["Al", 0.9911, 0.2553, 0.73], ["O", 0.737, 0.3466, 0.5516], ["Ti", 0.7758, 0.5476, 0.8431], ["O", 0.1327, 0.2869, 0.7226], ["Ti", 0.8208, 0.7229, 0.7722], ["Ti", 0.6557, 0.178, 0.9233], ["O", 0.0879, 0.5431, 0.8858]]}, "structure_after_r2scan": {"lattice_angstrom": [[12.219, 0.0, 0.0], [0.0, 12.219, 0.0], [0.0, 0.0, 31.302]], "sites_fractional": [["In", 0.9843, 0.0032, 0.488], ["In", 0.2184, 0.2073, 0.4879], ["In", 0.999, 0.5216, 0.4729], ["In", 0.241, 0.7567, 0.4926], ["In", 0.4838, 0.9896, 0.4769], ["In", 0.7275, 0.2514, 0.4851], ["In", 0.4964, 0.539, 0.5143], ["In", 0.7425, 0.7135, 0.4829], ["As", 0.1226, 0.3663, 0.4423], ["As", 0.3592, 0.1191, 0.4336], ["As", 0.1149, 0.8766, 0.4421], ["As", 0.3753, 0.6249, 0.4498], ["As", 0.6026, 0.3912, 0.4444], ["As", 0.8658, 0.13, 0.44], ["As", 0.6236, 0.8612, 0.4403], ["As", 0.8639, 0.6242, 0.4249], ["In", 0.9984, 0.2493, 0.3901], ["In", 0.2398, 0.99, 0.3886], ["In", 0.0016, 0.7546, 0.3887], ["In", 0.253, 0.4959, 0.3944], ["In", 0.4997, 0.2533, 0.3931], ["In", 0.7457, 0.9951, 0.3911], ["In", 0.4941, 0.7426, 0.3916], ["In", 0.7338, 0.4835, 0.389], ["As", 0.125, 0.125, 0.3416], ["As", 0.375, 0.375, 0.3416], ["As", 0.125, 0.625, 0.3416], ["As", 0.375, 0.875, 0.3416], ["As", 0.625, 0.125, 0.3416], ["As", 0.875, 0.375, 0.3416], ["As", 0.625, 0.625, 0.3416], ["As", 0.875, 0.875, 0.3416], ["In", 0.0, 0.0, 0.2928], ["In", 0.25, 0.25, 0.2928], ["In", 0.0, 0.5, 0.2928], ["In", 0.25, 0.75, 0.2928], ["In", 0.5, 0.0, 0.2928], ["In", 0.75, 0.25, 0.2928], ["In", 0.5, 0.5, 0.2928], ["In", 0.75, 0.75, 0.2928], ["As", 0.125, 0.375, 0.244], ["As", 0.375, 0.125, 0.244], ["As", 0.125, 0.875, 0.244], ["As", 0.375, 0.625, 0.244], ["As", 0.625, 0.375, 0.244], ["As", 0.875, 0.125, 0.244], ["As", 0.625, 0.875, 0.244], ["As", 0.875, 0.625, 0.244], ["In", 0.0, 0.25, 0.1952], ["In", 0.25, 0.0, 0.1952], ["In", 0.0, 0.75, 0.1952], ["In", 0.25, 0.5, 0.1952], ["In", 0.5, 0.25, 0.1952], ["In", 0.75, 0.0, 0.1952], ["In", 0.5, 0.75, 0.1952], ["In", 0.75, 0.5, 0.1952], ["As", 0.125, 0.125, 0.1464], ["As", 0.375, 0.375, 0.1464], ["As", 0.125, 0.625, 0.1464], ["As", 0.375, 0.875, 0.1464], ["As", 0.625, 0.125, 0.1464], ["As", 0.875, 0.375, 0.1464], ["As", 0.625, 0.625, 0.1464], ["As", 0.875, 0.875, 0.1464], ["In", 0.0006, 0.0034, 0.0963], ["In", 0.2483, 0.2527, 0.0963], ["In", 0.0072, 0.495, 0.0991], ["In", 0.2509, 0.7503, 0.1003], ["In", 0.5072, 0.9993, 0.0948], ["In", 0.7491, 0.2485, 0.0939], ["In", 0.5105, 0.4888, 0.0968], ["In", 0.7484, 0.751, 0.0974], ["As", 0.1483, 0.4015, 0.0465], ["As", 0.3672, 0.1198, 0.0493], ["As", 0.1277, 0.8708, 0.0502], ["As", 0.3894, 0.634, 0.057], ["As", 0.6185, 0.3624, 0.0411], ["As", 0.8893, 0.1341, 0.0417], ["As", 0.6324, 0.8724, 0.0437], ["As", 0.873, 0.6135, 0.0547], ["In", 0.0058, 0.295, 0.0014], ["In", 0.2521, 0.9834, 0.9983], ["In", 0.0027, 0.7331, 0.009], ["In", 0.2666, 0.5574, 0.9955], ["In", 0.4522, 0.2531, 0.9924], ["In", 0.7897, 0.9733, 0.9994], ["In", 0.474, 0.7615, 0.9975], ["In", 0.7557, 0.4956, 0.9993], ["O", 0.2734, 0.5598, 0.6255], ["O", 0.5722, 0.9035, 0.6422], ["Al", 0.0518, 0.8454, 0.7754], ["O", 0.5679, 0.7692, 0.8248], ["O", 0.9548, 0.1075, 0.8485], ["O", 0.9266, 0.737, 0.6669], ["O", 0.8655, 0.6446, 0.8303], ["O", 0.7391, 0.9827, 0.8515], ["O", 0.9704, 0.9562, 0.5531], ["O", 0.5072, 0.3942, 0.727], ["O", 0.7275, 0.282, 0.64], ["O", 0.0989, 0.1176, 0.5244], ["O", 0.7489, 0.7932, 0.906], ["Al", 0.7391, 0.9431, 0.7337], ["Ti", 0.5728, 0.5238, 0.7146], ["O", 0.1924, 0.7214, 0.8892], ["O", 0.7695, 0.2548, 0.9135], ["O", 0.3135, 0.1914, 0.6738], ["O", 0.9298, 0.3208, 0.601], ["O", 0.9953, 0.1151, 0.6953], ["O", 0.1701, 0.1053, 0.8865], ["Al", 0.475, 0.9936, 0.9367], ["O", 0.2032, 0.0158, 0.7143], ["Ti", 0.4798, 0.8718, 0.8438], ["Ti", 0.5118, 0.1175, 0.7358], ["O", 0.9251, 0.885, 0.8739], ["O", 0.4102, 0.9146, 0.9752], ["O", 0.1945, 0.8277, 0.7638], ["Al", 0.3463, 0.6836, 0.5949], ["O", 0.2177, 0.9121, 0.9365], ["O", 0.0833, 0.5182, 0.5815], ["Ti", 0.2384, 0.7762, 0.8302], ["Al", 0.0962, 0.6514, 0.5576], ["O", 0.2773, 0.3479, 0.5848], ["O", 0.4924, 0.4096, 0.5579], ["Ti", 0.1178, 0.0715, 0.8296], ["Al", 0.971, 0.459, 0.6107], ["O", 0.3866, 0.0578, 0.8976], ["Ti", 0.0664, 0.9831, 0.6913], ["O", 0.7604, 0.799, 0.7315], ["Al", 0.9578, 0.7494, 0.8482], ["O", 0.8085, 0.4916, 0.8948], ["Al", 0.8527, 0.3687, 0.9177], ["O", 0.5879, 0.1416, 0.8726], ["Ti", 0.8992, 0.2459, 0.8326], ["Ti", 0.3593, 0.9559, 0.5629], ["O", 0.6426, 0.5869, 0.858], ["O", 0.0852, 0.6458, 0.5026], ["O", 0.9303, 0.6367, 0.7448], ["Al", 0.692, 0.922, 0.8993], ["Al", 0.158, 0.3887, 0.6943], ["O", 0.6154, 0.0142, 0.7436], ["O", 0.2973, 0.4047, 0.6851], ["O", 0.2, 0.9489, 0.8404], ["O", 0.9242, 0.1271, 0.6113], ["O", 0.5874, 0.4009, 0.8043], ["O", 0.7946, 0.0092, 0.7786], ["Ti", 0.0875, 0.0367, 0.5755], ["O", 0.0284, 0.9812, 0.7963], ["Ti", 0.4291, 0.87, 0.6482], ["O", 0.0905, 0.4991, 0.7156], ["O", 0.7081, 0.6034, 0.7778], ["Ti", 0.76, 0.5583, 0.6403], ["O", 0.7729, 0.9489, 0.6799], ["Al", 0.3204, 0.3917, 0.853], ["O", 0.3715, 0.86, 0.8005], ["O", 0.8717, 0.468, 0.5111], ["O", 0.7719, 0.1259, 0.5442], ["O", 0.9554, 0.3297, 0.8781], ["Ti", 0.8881, 0.9736, 0.8271], ["O", 0.7738, 0.6392, 0.9636], ["O", 0.2014, 0.9539, 0.5702], ["O", 0.3506, 0.8435, 0.8788], ["O", 0.3803, 0.0514, 0.7488], ["Ti", 0.3183, 0.9051, 0.7484], ["O", 0.3603, 0.2875, 0.5064], ["O", 0.3371, 0.1311, 0.5742], ["Al", 0.5881, 0.635, 0.8081], ["O", 0.5962, 0.1381, 0.4954], ["O", 0.3503, 0.4387, 0.7985], ["O", 0.7395, 0.2843, 0.7353], ["O", 0.8382, 0.8046, 0.5199], ["O", 0.5405, 0.2948, 0.9233], ["Al", 0.7996, 0.8007, 0.6688], ["O", 0.5704, 0.1984, 0.7826], ["Al", 0.4476, 0.1975, 0.8911], ["Al", 0.8929, 0.8374, 0.5678], ["O", 0.8556, 0.5385, 0.5894], ["Ti", 0.6108, 0.1024, 0.551], ["Ti", 0.257, 0.153, 0.735], ["O", 0.8811, 0.3911, 0.9715], ["O", 0.5348, 0.177, 0.6834], ["O", 0.5509, 0.9156, 0.8995], ["O", 0.3459, 0.2441, 0.9318], ["Al", 0.2648, 0.6371, 0.6744], ["Ti", 0.2007, 0.2073, 0.93], ["O", 0.136, 0.138, 0.6222], ["Ti", 0.0029, 0.6027, 0.6958], ["O", 0.3487, 0.9899, 0.6344], ["O", 0.7315, 0.0236, 0.937], ["O", 0.2958, 0.6022, 0.7251], ["Al", 0.0418, 0.7793, 0.6388], ["O", 0.4969, 0.3484, 0.6383], ["O", 0.8102, 0.3914, 0.8146], ["Ti", 0.804, 0.2154, 0.5891], ["O", 0.458, 0.6029, 0.5785], ["Ti", 0.7, 0.3084, 0.7883], ["O", 0.1781, 0.1296, 0.9759], ["O", 0.1234, 0.6838, 0.6676], ["O", 0.0654, 0.921, 0.6382], ["Ti", 0.4094, 0.3163, 0.6858], ["O", 0.7984, 0.8636, 0.6103], ["Al", 0.2835, 0.7842, 0.9248], ["O", 0.5613, 0.7199, 0.9439], ["Al", 0.592, 0.2242, 0.6336], ["Al", 0.5149, 0.4873, 0.6089], ["Al", 0.1995, 0.4493, 0.6063], ["O", 0.0956, 0.3146, 0.9422], ["O", 0.4988, 0.5948, 0.7662], ["O", 0.5371, 0.2084, 0.5804], ["O", 0.4116, 0.274, 0.8431], ["Al", 0.3532, 0.5753, 0.7728], ["O", 0.4055, 0.8582, 0.7082], ["O", 0.1014, 0.3782, 0.641], ["O", 0.6119, 0.5063, 0.9434], ["O", 0.668, 0.5811, 0.5177], ["O", 0.3838, 0.2474, 0.7454], ["O", 0.9694, 0.7054, 0.9037], ["O", 0.9672, 0.2474, 0.7829], ["O", 0.515, 0.9898, 0.5474], ["O", 0.0078, 0.7464, 0.5849], ["O", 0.5325, 0.9957, 0.8186], ["O", 0.6809, 0.0975, 0.6136], ["O", 0.1127, 0.6374, 0.9711], ["O", 0.3426, 0.9053, 0.5081], ["Ti", 0.4609, 0.3304, 0.7895], ["Al", 0.087, 0.3833, 0.8918], ["Al", 0.2613, 0.9839, 0.8902], ["O", 0.0096, 0.88, 0.7227], ["Al", 0.7827, 0.3403, 0.6874], ["O", 0.906, 0.8562, 0.9741], ["O", 0.9182, 0.5139, 0.6606], ["Al", 0.0934, 0.6387, 0.9148], ["O", 0.1946, 0.1423, 0.7884], ["O", 0.3033, 0.6551, 0.8149], ["Ti", 0.7621, 0.4804, 0.5469], ["O", 0.7578, 0.1931, 0.8213], ["O", 0.4039, 0.8273, 0.5862], ["O", 0.0819, 0.7548, 0.8202], ["O", 0.3454, 0.7355, 0.6487], ["O", 0.9242, 0.301, 0.6881], ["O", 0.3972, 0.4318, 0.9783], ["O", 0.2337, 0.6991, 0.5585], ["Ti", 0.0069, 0.2223, 0.6397], ["Ti", 0.6698, 0.6462, 0.9238], ["O", 0.5134, 0.5503, 0.6663], ["O", 0.9017, 0.8238, 0.7979], ["O", 0.5394, 0.111, 0.9588], ["O", 0.6604, 0.5011, 0.603], ["O", 0.3976, 0.474, 0.8869], ["Al", 0.7002, 0.9618, 0.6311], ["Al", 0.2846, 0.1189, 0.6266], ["Ti", 0.3962, 0.2859, 0.5599], ["Ti", 0.6576, 0.0648, 0.8108], ["Ti", 0.4846, 0.4377, 0.931], ["Al", 0.8846, 0.8088, 0.9227], ["O", 0.7149, 0.6868, 0.6565], ["O", 0.2004, 0.3277, 0.8676], ["O", 0.3358, 0.6937, 0.9616], ["O", 0.7167, 0.4728, 0.6905], ["Al", 0.9958, 0.231, 0.7296], ["O", 0.7434, 0.3267, 0.5503], ["Ti", 0.7766, 0.5266, 0.8422], ["O", 0.1364, 0.2642, 0.7208], ["Ti", 0.8226, 0.7024, 0.7713], ["Ti", 0.6567, 0.1647, 0.9218], ["O", 0.0879, 0.5184, 0.8896]]}, "definitions": "The barrier for holes is the channel's valence edge less the insulator's, and that for electrons is the insulator's conduction edge less the channel's. By our own rule, the glass's valence edge passes over one filled level for every 20 anions, which in oxides usually puts it 0.2 to 0.7 eV under the highest, and with nitrogen can put it further. Its conduction edge passes over up to as many empty levels that are spread over fewer than ten atoms.", "run_times": ["r²SCAN and HSE06 on the channel's crystal in our DFT code (8 atoms): 52 s on 16 vCPUs (AMD EPYC).", "melt, quench and vibrations of the glass with PET-MAD, 6 runs (110 atoms): 818 to 1,363 s each on 4 vCPUs (Intel Xeon).", "r²SCAN relaxation of the glass in our DFT code, 6 runs (110 atoms): 114 to 442 s each on 16 vCPUs (AMD EPYC, Intel Xeon).", "levels of the glass in our DFT code, once with HSE06 and twice with dielectric-dependent PBE0, 6 runs (110 atoms): 258 to 387 s each on 16 vCPUs (AMD EPYC, Intel Xeon).", "melt and quench of the insulator on the channel with PET-MAD, 10 runs (265 atoms): 647 to 1,801 s each on 16 vCPUs (AMD EPYC, Intel Xeon).", "r²SCAN relaxation of the stack in our DFT code, 10 runs (265 atoms): 311 to 1,133 s each on 16 vCPUs (AMD EPYC, Intel Xeon)."]}